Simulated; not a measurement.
{"formula": "W7MoSe16", "space_group": "P-6m2", "property": "point defect", "of": {"defect": "F on Se's site", "site": ["Se", "6n", 0.5001, 0.4999, 0.3734]}, "method": {"name": "HSE06 supercell at one k-point, with the atoms held where r²SCAN+rVV10 left them after a search in PBEsol, and corrected for its size", "program": "VASP 6.6.1, with our DFT code for the band gap and the permittivities, and pydefect 0.10.1 for the correction", "known_error": "Twenty donors' levels were 0.13 eV from measured ones on average, but the eight deeper than 0.1 eV were 0.3 off and the worst 1.2."}, "notes": ["Charges from +1 to −1 were calculated, in a supercell of 72 atoms whose images lie 11.4 Å apart. There, at one mean-value k-point, away from Γ, VASP relaxed twelve defect structures with PBEsol, and then, with r²SCAN+rVV10, the best at each charge that the defect held. A relaxation stops, often at its first step in the second functional, once it is predicted to gain under 4 meV more in the first or 8 meV in the second, and that gain is counted. One that runs out of steps may have up to 50 meV left. The size correction (after Kumagai and Oba) uses a static permittivity of 6.4 to 14.8 by axis. Of three sites it is on the one that is lowest at a charge of +1, by 0.05 and 0.08 eV in PBEsol. Its other charges were started only there, and on another site its levels may differ. Of the four sites that Se has, only three were calculated.", "Only the nearest neighbours are listed, so longer bonds may be left out."], "caution": "The crystal's structure or ground state is in some doubt; see the notes after the results.", "values": {"host_band_gap_eV": 1.48, "stable_charges": [1, 0], "transition_levels": [{"charges": "+1/0", "above_valence_band_eV": 0.51, "below_conduction_band_eV": 0.97}]}, "structure": {"cell": {"a": 6.602, "c": 13.143}, "sites": [["W", "1a", 0, 0, 0], ["W", "3j", 0.5, 0.5, 0], ["W", "3k", 0.8327, 0.1673, 0.5], ["Mo", "1d", "1/3", "2/3", 0.5], ["Se", "2g", 0, 0, 0.3737], ["Se", "2h", "1/3", "2/3", 0.1267], ["Se", "6n", 0.5001, 0.4999, 0.3734], ["Se", "6n", 0.8333, 0.1667, 0.1267]], "relaxed_in": "r²SCAN+rVV10", "starting_structure": "an ordered model of a disordered alloy, made by putting other elements into a structure from the Materials Project or the Crystallography Open Database and relaxing it with the learned potential PET-OMat"}, "ground_state": {"method": "r²SCAN+rVV10", "program": "our DFT code", "energy_above_hull_meV_per_atom": 0, "magnetic_order": "none"}, "notes_on_the_results": {"notes": ["VASP then ran HSE06 on three of the defect's structures and on the perfect cell, with the atoms held. Those are the states that were stable in r²SCAN or might become so, and the hybrid hasn't tested any other charge. The valence-band top is the perfect cell's highest level, moved by r²SCAN's step from its k-point to the true top, and the gap of 1.5 eV is HSE06's by our DFT code. These values leave out spin–orbit coupling, which narrows the ground state's gap by 0.07 eV.", "As the Fermi level rises through the gap, the defect's charge goes from +1 to 0. (+1/0) lies 0.51 eV above the valence-band top and 0.97 eV below the conduction-band bottom. No negative state was found to be stable in the gap (though the crossing (0/−1) lies only 0.13 eV inside the conduction band).", "Counting from the valence-band top, the study from r²SCAN+rVV10's energies, in the same gap, has (+1/0) at 0.60 eV; (0/−1) at 1.42 eV.", "At a charge of +1, it has 2 W at 2.21 Å and 1 Mo at 2.26 Å, where Se had 2 W at 2.53 Å and 1 Mo at 2.53 Å, and lies 0.5 Å off the site. At a charge of 0, with one unpaired electron and 77% of the atoms' spin on one Mo, it has 2 W at 2.16 Å, where Se had 2 W at 2.53 Å and 1 Mo at 2.53 Å (of which 1 Mo is now 2.74 Å away), and lies 0.5 Å off the site.", "The remaining notes are on the crystal's structure and ground state.", "At its size, the gap in r²SCAN+rVV10 is typically 20 to 40% too narrow, by our tests, and can be under half the real one."]}, "run_times": {"this_property": ["Our DFT code, r²SCAN single point, 2 runs (24 atoms): 18 s (32 k-points) and 41 s (108 k-points) on 4 vCPUs (AMD EPYC 9R45).", "Our DFT code, r²SCAN single point with band energies (24 atoms, 32 k-points, bands at 40 k-points): 27 s on 16 vCPUs (AMD EPYC).", "Our DFT code, r²SCAN single point with band energies, 3 runs (24 atoms): from 33 s (32 k-points, bands at 8 k-points) to 36 s (75 k-points, bands at 4 k-points) on 4 vCPUs (AMD EPYC), summing to 1.7 min.", "Our DFT code, HSE06 single point with band energies (24 atoms, 32 k-points, bands at 2 k-points): 2.4 min on 32 vCPUs (AMD EPYC).", "Our DFT code, r²SCAN DFPT Γ-point phonons, permittivity and Born charges with their ground state (24 atoms, 75 k-points, further k-points of its own for the field's response): 4.9 min on 16 vCPUs (AMD EPYC).", "pydefect, finite-size charge corrections, 13 runs: 2 to 3 s each on 4 vCPUs (AMD EPYC), summing to 33 s.", "Its runs, timed or not, include those on the perfect crystal, and the semilocal search for the defect's structures."]}}